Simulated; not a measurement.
{"formula": "Ge4SeS3", "space_group": "Pm", "property": "infrared spectrum", "method": {"name": "r²SCAN+rVV10, from the harmonic vibrations at Γ and the Born charges, with the response to a field in r²SCAN", "program": "dft", "known_error": "In our tests of r²SCAN on 200 measured infrared and Raman lines of 41 crystals, half of the frequencies were within 1.6% and nine in ten within 7%, soft ones worst, but no intensity was compared with a measurement."}, "notes": ["By symmetry, the optical modes are 14A′ + 7A″, seen in both Raman and infrared spectra.", "Only a few kinds of bond are examined in naming a mode's motion, so it may also stretch others.", "The lines are at their harmonic, transverse frequencies, and a negative one is imaginary. Stability away from Γ wasn't calculated. Intensities are areas, averaged over directions and for a mole of the formula as it's written. A relative one has the largest as 100. Brackets give the direction of the field that is absorbed. Only the main shares of the kinetic energy are given."], "caution": "Some of these results are doubtful; see the notes after them.", "values": {"infrared_active_lines": 21, "strongest_line_cm-1": null, "as_calculated_for_the_unstable_structure": {"strongest_line_cm-1": 189, "its_intensity_km_per_mol": 1209, "total_intensity_km_per_mol": 3944, "highest_polar_longitudinal_frequency_cm-1": 324, "lines": [{"frequency_cm-1": -26, "symmetry": "A″ (∥ b)", "relative_intensity": 0, "raman_active": true, "kinetic_energy": "Ge 61%, S 24%"}, {"frequency_cm-1": 50, "symmetry": "A′ (⊥ b)", "relative_intensity": 0, "raman_active": true, "kinetic_energy": "Ge 67%, S 20%"}, {"frequency_cm-1": 51, "symmetry": "A′ (⊥ b)", "relative_intensity": 0, "raman_active": true, "kinetic_energy": "Ge 68%, S 18%"}, {"frequency_cm-1": 81, "symmetry": "A′ (⊥ b)", "relative_intensity": 0, "raman_active": true, "kinetic_energy": "Ge 76%"}, {"frequency_cm-1": 91, "symmetry": "A′ (⊥ b)", "relative_intensity": 0, "raman_active": true, "kinetic_energy": "Ge 85%"}, {"frequency_cm-1": 106, "symmetry": "A″ (∥ b)", "relative_intensity": 8, "raman_active": true, "kinetic_energy": "Ge 85%"}, {"frequency_cm-1": 110, "symmetry": "A″ (∥ b)", "relative_intensity": 0, "raman_active": true, "kinetic_energy": "Ge 97%"}, {"frequency_cm-1": 161, "symmetry": "A′ (⊥ b)", "relative_intensity": 0, "raman_active": true, "kinetic_energy": "Ge 59%, Se 27%"}, {"frequency_cm-1": 162, "symmetry": "A″ (∥ b)", "relative_intensity": 26, "raman_active": true, "kinetic_energy": "Ge 50%, Se 50%", "motion": "stretches Ge–Se"}, {"frequency_cm-1": 180, "symmetry": "A′ (⊥ b)", "relative_intensity": 0, "raman_active": true, "kinetic_energy": "Ge 74%, S 23%"}, {"frequency_cm-1": 189, "symmetry": "A″ (∥ b)", "relative_intensity": 100, "raman_active": true, "kinetic_energy": "S 68%, Ge 32%", "motion": "stretches Ge–S"}, {"frequency_cm-1": 195, "symmetry": "A′ (⊥ b)", "relative_intensity": 18, "raman_active": true, "kinetic_energy": "Se 54%, Ge 44%", "motion": "stretches Ge–Se"}, {"frequency_cm-1": 203, "symmetry": "A″ (∥ b)", "relative_intensity": 58, "raman_active": true, "kinetic_energy": "S 86%", "motion": "stretches Ge–S"}, {"frequency_cm-1": 230, "symmetry": "A″ (∥ b)", "relative_intensity": 0, "raman_active": true, "kinetic_energy": "S 98%", "motion": "stretches Ge–S"}, {"frequency_cm-1": 239, "symmetry": "A′ (⊥ b)", "relative_intensity": 11, "raman_active": true, "kinetic_energy": "Ge 57%, Se 38%", "motion": "stretches Ge–Se"}, {"frequency_cm-1": 269, "symmetry": "A′ (⊥ b)", "relative_intensity": 88, "raman_active": true, "kinetic_energy": "S 70%, Ge 29%", "motion": "stretches Ge–S"}, {"frequency_cm-1": 280, "symmetry": "A′ (⊥ b)", "relative_intensity": 2, "raman_active": true, "kinetic_energy": "S 76%, Ge 24%", "motion": "stretches Ge–S"}, {"frequency_cm-1": 292, "symmetry": "A′ (⊥ b)", "relative_intensity": 1, "raman_active": true, "kinetic_energy": "S 82%, Ge 18%", "motion": "stretches Ge–S"}, {"frequency_cm-1": 298, "symmetry": "A′ (⊥ b)", "relative_intensity": 9, "raman_active": true, "kinetic_energy": "S 70%, Ge 29%", "motion": "stretches Ge–S"}, {"frequency_cm-1": 311, "symmetry": "A′ (⊥ b)", "relative_intensity": 3, "raman_active": true, "kinetic_energy": "S 74%, Ge 26%", "motion": "stretches Ge–S"}, {"frequency_cm-1": 322, "symmetry": "A′ (⊥ b)", "relative_intensity": 0, "raman_active": true, "kinetic_energy": "S 80%, Ge 19%", "motion": "stretches Ge–S"}]}}, "structure": {"cell": {"a": 4.626, "b": 3.655, "c": 10.96, "beta": 90.07}, "sites": [["Ge", "1a", 0, 0, 0], ["Ge", "1a", 0.4955, 0, 0.3824], ["Ge", "1b", -0.0785, 0.5, 0.4843], ["Ge", "1b", 0.4126, 0.5, 0.8984], ["Se", "1a", 0.7201, 0, 0.8028], ["S", "1a", 0.2169, 0, 0.5641], ["S", "1b", 0.1998, 0.5, 0.3031], ["S", "1b", 0.6994, 0.5, 0.0768]], "relaxed_in": "r²SCAN+rVV10", "starting_structure": "a calculated one from the Open Quantum Materials Database"}, "ground_state": {"method": "r²SCAN+rVV10", "program": "dft", "energy_above_hull_meV_per_atom": 74, "magnetic_order": "none"}, "notes_on_the_results": {"notes": ["The second strongest line, at 269 cm⁻¹, is 88% as strong as the strongest, so a small error could make them change places. No line or strength counts as a value, since the structure is unstable.", "The Born charges, as means over directions and each element's atoms, are 2.53 for Ge, −2.19 for Se and −2.64 for S. A line's dipole needn't follow from the mean Born charges, since their principal values run from 0.71 to 4.41 for Ge, from −3.14 to −0.80 for Se and from −4.35 to −0.91 for S.", "An imaginary frequency means that in r²SCAN+rVV10 the crystal would distort along that vibration. Moving the atoms along the vibration at 26i cm⁻¹ would lower the space group to P1.", "The remaining notes are on the crystal's structure and ground state.", "The crystal's relaxation moved far from the starting structure.", "At its size, the gap in r²SCAN+rVV10 is typically 20 to 40% too narrow, by our tests, and can be under half the real one."]}, "run_times": {"this_property": ["r²SCAN+rVV10 finite-difference Γ-point phonons with their ground state, 2 runs (8 atoms): 2.0 min (120 k-points) and 13 min (480 k-points) on 16 vCPUs.", "r²SCAN DFPT permittivity and Born charges with their ground state (8 atoms, 120 k-points, 280-point k-mesh for the density and further k-points of its own for the field's response): 1.9 min on 16 vCPUs (AMD EPYC).", "Together these used 4.4 vCPU-hours."]}}